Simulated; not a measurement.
{"formula": "Na2ZrTeSe2", "space_group": "C2/m", "property": "orbital make-up of the electronic states", "method": {"name": "r²SCAN+rVV10, with Löwdin's projections of the states", "program": "our DFT code", "known_error": "In our tests on 61 crystals, our DFT code and VASP agreed within 0.05 eV on a centre and 1 point on a share nine times in ten, but another choice of orbitals often changes a share by 10 to 60% of itself, and typically moves a centre by 0.1 eV, or by 0.3 for an early metal's d and 0.7 for a metal's p."}, "notes": ["Our DFT code projects the states on free atoms' orbitals, made orthogonal by Löwdin's method, and our own script averages over energy, so counts and shares are approximate.", "A shell's centre is the mean energy of the middle 80% of its filled states, over all its element's atoms, and its marks are the means around their 10% and 90% points. Its count includes its share of the bonds, so a formally empty shell has one too.", "Energies are from the valence-band top, and states are counted down to −17 eV. A shell may have gaps between its marks, so its centre is a mean and needn't be a level. Weight in a distant band can pull a mark far out, and the centre too.", "The shares of the highest filled and the lowest empty state are means over any states that are degenerate with them. Those within 0.3 eV can differ, since a flatter band nearby can outweigh that state.", "The rest of the states lies in shells that aren't named, such as most elements' outer s, or in no orbital, as between the atoms. Most metals' empty p shells aren't projected on, so their neighbours' counts and shares take in part of that weight.", "These states are calculated without spin–orbit coupling, which would split Se 4p and Te 5p.", "The remaining notes are on the crystal's structure and ground state.", "The gap in r²SCAN+rVV10 is typically 20 to 30% too narrow, by our tests.", "With spin–orbit coupling a gap in r²SCAN+rVV10 is usually too narrow, so it needn't be nearer the real one than the gap without."], "values": {"filled_shells": {"Zr 4d": {"electrons_per_atom": 2.6, "centre_eV": null, "lower_mark_eV": null, "upper_mark_eV": -1.4}, "Te 5s": {"electrons_per_atom": 1.8, "centre_eV": -10.28, "lower_mark_eV": -10.5, "upper_mark_eV": -9.3}, "Te 5p": {"electrons_per_atom": 4.9, "centre_eV": -1.7, "lower_mark_eV": -3.4, "upper_mark_eV": -0.6}, "Se 4p": {"electrons_per_atom": 4.8, "centre_eV": -2.42, "lower_mark_eV": -3.7, "upper_mark_eV": -1.0}}, "shares_within_0.3_eV_of_the_valence_band_top_percent": {"Te 5p": 63, "Se 4p": 31, "Zr 4d": 4, "the rest": 2}, "shares_within_0.3_eV_of_the_conduction_band_bottom_percent": {"Zr 4d": 79, "Se 4p": 10, "Te 5p": 3, "the rest": 8}, "shares_of_the_highest_filled_state_percent": {"Te 5p": 66, "Se 4p": 32, "Zr 4d": 1, "the rest": 1}, "shares_of_the_lowest_empty_state_percent": {"Zr 4d": 78, "Se 4p": 7, "Te 5p": 3, "the rest": 11}}, "structure": {"cell": {"a": 7.047, "b": 12.486, "c": 7.459, "beta": 109.27}, "sites": [["Na", "2a", 0, 0, 0], ["Na", "2d", 0, 0.5, 0.5], ["Na", "4g", 0, 0.331, 0], ["Zr", "4h", 0, 0.1801, 0.5], ["Te", "4i", 0.2259, 0, 0.7325], ["Se", "8j", 0.2421, 0.1799, 0.2801]], "relaxed_in": "r²SCAN+rVV10", "starting_structure": "a calculated one, made by putting other elements into a structure from the Materials Project or the Crystallography Open Database and relaxing it with the learned potential PET-OMat"}, "ground_state": {"method": "r²SCAN+rVV10", "program": "our DFT code", "energy_above_hull_meV_per_atom": 16, "magnetic_order": "none"}, "notes_on_the_results": {"notes": ["Part of Zr 4d lies far down, among the s bands, which pull its lower mark down to −8.1 eV, and can pull its centre too, which comes out at −2.90 eV, so neither is given as a value."]}, "run_times": {"this_property": ["Our DFT code, r²SCAN+rVV10 single point with density of states (12 atoms, 100 k-points, 800-point k-mesh for the density of states): 54 s on 16 vCPUs (Intel Xeon)."]}}